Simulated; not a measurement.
{"formula": "Ta4AuC2P", "space_group": "P-6m2", "property": "Mössbauer parameters", "of": {"nucleus": "197Au"}, "method": {"name": "r²SCAN", "program": "dft", "known_error": "Those of linear gold(I) were 11 to 38% too small, and those of square-planar gold(III) up to 1.9 mm/s off, most of all where the measured one is near zero."}, "notes": ["Spin–orbit coupling is left out, which can move the gradients at and beside Ta and Au. In our tests it moved some heavy elements' by next to nothing, and Bi's in Bi₂Se₃ by over half.", "The line was fitted to shifts from −1.47 to +2.45 mm/s, so one outside that range may be further off."], "values": {"sites": {"Au": {"isomer_shift_mm_per_s": null, "quadrupole_splitting_mm_per_s": -4.24, "Vzz_1e21_V_per_m2": -39.9, "asymmetry": 0, "Vzz_axis": "along c"}}}, "structure": {"cell": {"a": 3.235, "c": 12.474}, "sites": [["Ta", "2g", 0, 0, 0.362], ["Ta", "2h", "1/3", "2/3", 0.1757], ["Au", "1a", 0, 0, 0], ["C", "2i", "2/3", "1/3", 0.2641], ["P", "1d", "1/3", "2/3", 0.5]], "relaxed_in": "r²SCAN", "starting_structure": "a calculated one from the Open Quantum Materials Database"}, "ground_state": {"method": "r²SCAN", "program": "dft", "energy_above_hull_meV_per_atom": 36, "magnetic_order": "none"}, "notes_on_the_results": {"notes": ["The parameters are for atoms at rest. Velocities are for the γ ray of 77.3 keV. The splitting has the sign of eQVzz, for the ground level's tabulated quadrupole moment Q of +547 mb (Stone, IAEA, INDC(NDS)-0833, 2021).", "At Au the isomer shift comes out as +4.90 mm/s.", "By Löwdin's projections in the DFT code, Au's d orbitals hold 9.53 electrons, and dxy + dx²−y² − (dxz + dyz)/2 − dz² is +0.09, with z along the axis of Vzz. These counts move charge from anions to cations, so they compare only between sites with like neighbours, and to about 0.03 electron. A positive imbalance makes Vzz more positive, but uneven p orbitals, which aren't counted, often outweigh it.", "The isomer shift is against a source in Pt, from the density at the nucleus by a straight line that is fitted to the measured shifts of 12 sites. It misses those by nearly a fifth of their range, so the shift isn't given as a value."]}, "run_times": {"this_property": ["r²SCAN single point with electric field gradients (8 atoms, 4,375 k-points): 83 s on 4 vCPUs (Intel Xeon).", "r²SCAN single point with electric field gradients on a coarser k-mesh as a check (8 atoms, 2,000 k-points): 46 s on 4 vCPUs (Intel Xeon).", "r²SCAN single point (8 atoms, 900 k-points): 24 s on 4 vCPUs (AMD EPYC).", "Together these used 10 vCPU-minutes."]}}